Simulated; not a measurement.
{"step": "Si2Cl6* → 2 SiCl3*", "covered_by": "iPr-dad*, 1 in the cell, or 0.6 a nm²", "abbreviations": {"iPr-dad": "1,4-diisopropyl-1,4-diazabutadiene, C8H16N2"}, "face": "NiSi(111)", "about": "Part of a network of reactions for the thermal atomic layer deposition of NiSi on itself. The slab was cut from the crystal at rev-vdW-DF2's lattice (a = 5.156, b = 3.364, c = 5.600 Å), and is 8.2 Å thick, with its lowest 57% of atoms held and Ni and Si outermost. In rev-vdW-DF2 it had the lowest surface energy, by only 1 to 3%, of 39 endings of 9 low-index faces that aren't polar, each in its smallest cell, at chemical potentials midway between those of the film's equilibria with its two neighbouring solids. In rev-vdW-DF2's tests of this slab with Cl, CO and an adatom, a finer k-mesh than the energies' moved an energy of adsorption by up to 0.01 eV (0.8%), a wider cell (where the site was the same) by 0.009 eV (0.7%), and more held layers by 0.03 eV (2.3%), where the percentages are of those energies' mean size.", "method": "Plane-wave PAW DFT in our DFT code. rev-vdW-DF2 made the structures and vibrations, from starts that learned potentials proposed, and r²SCAN+rVV10, optB88-vdW and RPBE are single points on those structures. optB88-vdW is close kin to rev-vdW-DF2, so their agreement shows little. RPBE has no dispersion, so it binds large fragments too weakly, to the slab and to each other. A star marks what is adsorbed. Energies are electronic, with no zero-point energy unless they say so. PET-MAD ran with D3 dispersion. The slab is Ni56Si64, with its lowest 68 atoms held, in a cell of 1.54 nm² by 27.5 Å, with a dipole correction. Its k-mesh is 2×2 shifted for structures and 3×3 shifted for energies, which are extrapolated from a Gaussian smearing of 0.2 eV. Each energy had a search for lower electronic states. rev-vdW-DF2's also tested for a magnet, and the other methods have spin only where it found one. In a bond or a structure the slab's atoms are marked (s) and the layer's (l), and z is from the slab's highest atom under the layer alone. Atoms count as bonded within 1.22 times the sum of their covalent radii plus 0.1 Å, and hollows of different stacking aren't told apart. Wavenumbers are with the slab held still, so by the reduced mass the stretch of a bond to one of its atoms is too low, by up to about half where that atom is much the lighter. The layer is held still too, so the stretch of a heavy atom's bond to one of its light atoms can be several times too low. The layer's copies are spectators, and whatever the equation names is added to them. Every structure has that same count, which stay whole on the slab but are arranged anew, and its energy is taken against the layer alone, as its own search arranged it, which needn't be the lowest way. What is added can squeeze the spectators into the rest of a small cell, which can cost more than on a wide face at this coverage. Only a metal atom that is added, bare or in a complex, may bond to spectators, and not if one of its ligands is their like. Any other bond to one counts as another species, and so as another step. Whether such a layer would form, or last at a process's temperature, isn't tested here. Each reactant and product is at its lowest found, in a cell of its own with the whole layer. But Si2Cl6* was sought by landing the free molecule, so a lower form may lie behind a barrier. A path may pass through such a form, and the values still count from the given one.", "the_layer_alone_in_rev-vdW-DF2": {"copies_by_their_bonds": {"C to 1 Si; N to 1 Si (×2)": 1}}, "search": "The learned potential PET-MAD began 36 scans and 80 guesses with the bonds half made, and refined the lowest. DFT tried 2 of its lowest paths, and a lower one may exist. Moves between sites, of the spectators too, are taken to be faster than the step.", "known_errors": ["Against 15 barriers of small molecules on Ru, Rh, Ir and NiAl, derived from measurements (three are those of functionals that match molecular beams, one of them RPBE), the mean absolute error was 0.41 eV (46% of the mean size) in rev-vdW-DF2, 0.50 (55%) in r²SCAN+rVV10, 0.35 (39%) in optB88-vdW and 0.16 (18%) in RPBE. On average rev-vdW-DF2 put the 7 from the gas 0.56 eV (77%) too low, the 5 splittings on the surface 0.29 eV (31%) too low and the 3 recombinations 0.28 eV (22%) too high. In rev-vdW-DF2, 29 differences between them of over 0.2 eV (0.87 on average) were 58% off, and 86% had the right sign. So rev-vdW-DF2 missed our pass mark (0.2 eV and 25%, with differences under 50% off and 85% right in sign). RPBE met it. Trends between faces are barely tested. No measured case had a halogen, a precursor or a large ligand, or was on Mo or a silicide.", "That check is of clean faces. Among spectators only two values were checked, water's binding among O on Ru and CO's barrier to burning among O on Rh (with 0.44 of a layer, against the measured 0.5), and the mean absolute error was 0.18 eV (20% of the mean size) in rev-vdW-DF2, 0.33 (37%) in r²SCAN+rVV10, 0.18 (21%) in optB88-vdW and 0.27 (30%) in RPBE. These are too few for a pass.", "A lower arrangement may exist. A fragment that is no step's reactant has seldom had such a start.", "Of 161 random states and tops on covered faces, a search twice as long from another seed found one lower by over 0.1 eV for 29 (18%), by 1.12 eV at most, and only a higher one for 25. It found one for 1 of the 2 that had none.", "In 14 random cases with no spin in the narrower cells, VASP's r²SCAN+rVV10 gave the saddles' heights over their two ends within 0.008 eV of this program's on average (1.0% of their mean size), and 0.04 eV at worst."], "outcome": "On the lowest proposed path DFT couldn't converge this step's saddle, so the barrier is only an estimate, which may be too high or too low. The top is no stationary point: DFT relaxed it with its reacting coordinates held where PET-MAD's path was highest, and with springs on any other bond within the adsorbate that was about to part. Its distances from the slab were held too, as a first relaxation slid away from that point or was otherwise unsound. ", "in_rev-vdW-DF2": {"apart": {"Si2Cl6*": "it lies clear of the slab"}, "at_the_top": {"bonds_to_the_slab_Å": "none, and the nearest contact is 2.72 Å", "own_bonds_Å": {"Cl1–Si2": 2.09, "Si2–Cl3": 2.06, "Si2–Cl4": 2.07, "Si2–Si5": 2.44, "Si5–Cl6": 2.05, "Si5–Cl7": 2.05, "Si5–Cl8": 2.05}, "bader_charge_e": -0.2, "bader_charges_e": {"Cl1": -0.72, "Si2": 2.03, "Cl3": -0.73, "Cl4": -0.73, "Si5": 2.15, "Cl6": -0.74, "Cl7": -0.72, "Cl8": -0.74}, "work_function_eV": {"the_layer_alone": 3.88, "with_it": 4.15}, "to_the_nearest_spectators_Å": ["Cl6–H(l) 2.52"], "structure_Å": "Cl1 0.00 0.00 2.54; Si2 0.09 1.87 3.48; Cl3 -1.45 3.09 2.85; Cl4 -0.31 1.31 5.43; Si5 2.00 3.35 3.74; Cl6 3.80 2.49 3.28; Cl7 2.09 3.92 5.71; Cl8 1.72 5.05 2.63; H(l) 4.80 0.44 2.19"}}, "notes": ["Some of the clean face's values are from a cell of another width.", "The clean face's top is no saddle.", "In RPBE the reactant lies above the free molecule at this structure, so barriers and rates from that state mean little there."], "run_times": ["a search for a fragment's layers with the learned potential PET-MAD (276 atoms): 7,691 s on 16 vCPUs (AMD EPYC).", "anneals by molecular dynamics, and relaxations with a learned potential, and not DFT (146 atoms): 81 s on one shared H100.", "relaxations with a learned potential, and not DFT (146 atoms): 2 s on one shared H100.", "rev-vdW-DF2 relaxation of a slab in our DFT code, 4 runs (146 atoms): 213 to 655 s each on 16 vCPUs (AMD EPYC).", "rev-vdW-DF2 single point on a slab in our DFT code, with a search for lower electronic states, 3 runs (146 to 154 atoms): 67 to 1,009 s each on 16 vCPUs (AMD EPYC, Intel Xeon).", "a search for a fragment's poses with the learned potential PET-MAD (128 atoms): 609 s on 16 vCPUs (AMD EPYC).", "a search for a step's saddles with the learned potential PET-MAD, 2 runs (128 to 154 atoms): 4,115 to 5,257 s each on 16 vCPUs (AMD EPYC, Intel Xeon).", "a search for a fragment's poses among spectators with the learned potential PET-MAD (154 atoms): 535 s on 16 vCPUs (AMD EPYC).", "rev-vdW-DF2 search for a saddle and its ends in our DFT code, with the learned potential PET-MAD choosing the steps (154 atoms): 10,162 s on 16 vCPUs (Intel Xeon).", "r²SCAN+rVV10 single point on a slab in our DFT code, with a search for lower electronic states, 2 runs (146 to 154 atoms): 361 to 491 s each on 16 vCPUs (AMD EPYC).", "optB88-vdW single point on a slab in our DFT code, with a search for lower electronic states, 2 runs (146 to 154 atoms): 128 to 171 s each on 16 vCPUs (AMD EPYC, Intel Xeon).", "RPBE single point on a slab in our DFT code, with a search for lower electronic states, 2 runs (146 to 154 atoms): 86 to 105 s each on 16 vCPUs (AMD EPYC).", "rev-vdW-DF2 relaxation of a held top in our DFT code, with the learned potential PET-MAD choosing the steps (154 atoms): 343 s on 16 vCPUs (Intel Xeon).", "rev-vdW-DF2 force constants of an adsorbate by finite differences in our DFT code, 2 runs (154 atoms): 677 to 1,337 s each on 16 vCPUs (AMD EPYC, Intel Xeon)."]}